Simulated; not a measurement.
{"material": "amorphous Hf₆₅Si₂₂Y₁₃ oxide", "nominal_atomic_percent": {"Hf": 22.15, "O": 65.93, "Si": 7.5, "Y": 4.43}, "how_its_cells_were_made": "The learned potential PET-MAD-S 1.6 cooled 6 melts of about 99 atoms (starting temperature 3900 to 4500 K) at 85 to 99 K/ps, with its pressure corrected to DFT's, to 45% of their starting temperature, and then to 300 K in a few ps. VASP, in r²SCAN+rVV10 without spin, then relaxed each glass's atoms and volume at 0 K. Springs kept the hot anions from pairing. So fast a quench leaves more disorder than a real glass has, and the composition may really crystallise or unmix.", "cell": "Number 1 of 6. One cell's values scatter about the glass's.", "atoms_in_the_cell": {"Hf": 22, "O": 66, "Si": 8, "Y": 4}, "structure": {"method": "A learned potential's quench, last relaxed in r²SCAN+rVV10 by our DFT code.", "cubic_cell_side_angstrom": 10.746, "positions_angstrom": {"Hf": [[10.56, 2.54, 9.93], [7.47, 7.84, 0.07], [2.33, 10.4, 5.52], [1.66, 3.56, 7.16], [1.32, 6.27, 9.01], [0.34, 8.03, 0.9], [7.03, 2.59, 10.14], [8.77, 5.02, 1.04], [1.9, 4.44, 0.81], [7.38, 4.22, 4.79], [3.27, 1.81, 9.85], [8.63, 10.49, 1.24], [0.55, 2.06, 2.19], [1.87, 9.68, 9.11], [5.08, 4.13, 7.43], [3.25, 4.34, 3.96], [2.72, 10.19, 1.93], [5.39, 9.9, 6.48], [5.46, 9.22, 3.08], [10.62, 0.87, 7.05], [10.48, 4.58, 4.18], [5.42, 1.66, 4.69]], "O": [[10.22, 9.36, 2.46], [4.13, 4.76, 5.73], [7.23, 6.51, 1.72], [6.72, 5.38, 6.44], [1.62, 1.53, 6.29], [1.6, 6.32, 0.33], [6.69, 3.82, 8.54], [10.07, 2.44, 3.78], [5.72, 8.23, 9.66], [1.69, 0.76, 3.02], [4.82, 6.18, 0.03], [4.22, 0.74, 5.99], [3.73, 0.87, 0.87], [3.62, 9.87, 3.85], [1.1, 9.84, 7.23], [1.48, 3.89, 2.8], [10.03, 1.2, 0.84], [10.56, 3.83, 1.01], [7.4, 2.27, 3.99], [4.43, 9.22, 1.4], [3.57, 9.14, 6.69], [0.53, 8.12, 9.41], [8.56, 1.39, 9.07], [8.19, 7.28, 7.11], [5.95, 4.84, 3.49], [9.19, 8.64, 4.93], [1.66, 2.35, 0.41], [5.79, 7.91, 6.04], [7.17, 1.12, 0.84], [1.76, 8.2, 2.51], [8.98, 1.37, 5.93], [9.34, 10.03, 7.8], [3.62, 10.62, 9.17], [5.31, 1.76, 9.66], [6.16, 10.42, 4.63], [1.52, 9.75, 0.38], [1.02, 0.94, 9.08], [2.27, 5.58, 7.4], [8.7, 4.57, 3.06], [0.27, 6.45, 3.94], [0.21, 10.52, 4.96], [7.52, 6.58, 4.46], [1.15, 4.21, 9.46], [9.19, 4.48, 5.69], [7.01, 9.26, 1.74], [4.07, 2.55, 3.7], [5.3, 7.34, 3.36], [8.83, 3.72, 10.07], [8.13, 6.21, 10.01], [1.62, 8.25, 5.26], [4.84, 6.1, 8.14], [6.07, 2.99, 5.98], [8.79, 0.19, 3.48], [9.97, 6.45, 1.32], [6.27, 4.02, 0.7], [10.57, 2.85, 7.79], [7.61, 9.91, 9.97], [3.75, 4.79, 1.94], [3.71, 3.85, 10.47], [3.1, 7.69, 9.13], [3.43, 2.98, 7.97], [1.47, 4.1, 5.25], [6.69, 10.63, 7.75], [2.89, 6.39, 4.12], [10.47, 6.16, 7.84], [9.26, 8.75, 0.31]], "Si": [[6.51, 6.32, 3.16], [4.59, 7.06, 9.43], [7.08, 6.93, 6.03], [4.78, 4.67, 0.66], [8.07, 10.65, 8.59], [9.88, 9.72, 4.01], [1.61, 7.36, 3.89], [8.81, 1.56, 4.37]], "Y": [[10.21, 8.18, 6.79], [5.42, 10.45, 10.58], [8.55, 5.11, 8.07], [3.55, 6.93, 6.24]]}}, "density": {"method": "The volume that VASP's r²SCAN+rVV10 gave after the learned potential's quench.", "known_error": "It was 4% from the measured density (root mean square) in 45 oxide glasses and dense films.", "g_per_cm3": 7.44}, "thermal_conductivity": {"method": "Calculated by the harmonic theory of Allen and Feldman, in r²SCAN+rVV10 without spin, by our plane-wave PAW DFT code. That relaxed the cell's atoms again at its volume, to 0.003 eV/Å, and found its force constants by perturbation theory, at 500 eV and Γ. They were interpolated to 4×4×4 wavevectors, with the long-ranged forces of the Born charges. A mode's diffusivity sums its couplings to the others by the heat flux, and we gave that sum's delta function a Gaussian's standard deviation of 1.2 meV, which is four spacings of the lower half of the modes. The modes have Bose–Einstein statistics, and the structure is frozen at every temperature. Anharmonicity, the long free paths of sound waves, any electrons' heat and a film's interfaces are left out.", "known_error": "It usually reads low, and it failed its check on films. For about 55 bulk oxide glasses at room temperature, it gave a median 0.8 of the measured value, and 0.65 to 1.1 for eight in ten. About a quarter of those were measured as diffusivities, which we multiplied by our own heat capacities. For 19 oxide and nitride films the median was 0.8 too, but that range was 0.5 to 1.6, and it predicted the changes between one laboratory's films no better than assuming none. In–Zn and In–Ga–Zn oxides read 0.45 to 0.75, and no oxide of Hf or Zr could be checked. Other temperatures are nearly unchecked, and the cold values can be much lower still, as Si₃N₄'s was at 100 K.", "at_300_k_w_per_m_k": 0.733, "along_x_y_and_z_at_300_k_w_per_m_k": [0.745, 0.754, 0.701], "by_temperature_w_per_m_k": {"100 K": 0.357, "150 K": 0.496, "200 K": 0.601, "250 K": 0.678, "300 K": 0.733, "400 K": 0.804, "500 K": 0.845, "600 K": 0.87}}, "dielectric_response": {"method": "Perturbation theory in r²SCAN+rVV10 by our DFT code, on a shifted 2×2×2 mesh, with the ions' part from the harmonic modes at Γ. One soft mode can dominate that part in a cell.", "known_error": "These weren't themselves checked against measurements. In 356 oxide cells both constants were a median 2% above those of a method in VASP, whose static constant erred by about 25% against measured oxides. That one was 1.6 to 1.8 times too high for five of nine films with much La or Zr, and only 0.4 to 0.6 of the four highest measured constants, those of Nb₂O₅, SrTa₂O₆, LaLuO₃ and a bismuth borate.", "electronic_dielectric_constant": 3.85, "static_dielectric_constant": 15.2, "mean_born_charges_e": {"Hf": 4.85, "O": -2.28, "Si": 3.52, "Y": 3.86}}, "run_times": ["r²SCAN+rVV10 relaxation, perturbation theory with a field and Allen–Feldman sums in our DFT code (100 atoms): 688 s on 16 vCPUs (AMD EPYC)."]}